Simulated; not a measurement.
{"formula": "SrCO3", "space_group": "Pnma", "property": "relaxed structure and ground state", "method": {"name": "SCAN", "program": "VASP 6.6.1", "in_general": "The crystal is relaxed with density functional theory in VASP, a plane-wave PAW code, using SCAN, a meta-GGA functional, with spin. DFT starts from a learned potential's guess (PET-MAD or PET-OMat) where that lies near the starting structure, and from the starting structure too where the guess goes far. A few collinear magnetic orders are tried wherever a moment survives, and the relaxation keeps the starting symmetry unless such an order lowers it. All this is at 0 K, for perfectly ordered crystals, without zero-point energy, spin–orbit coupling, a Hubbard U or long-range dispersion forces. VASP gives the energies, forces and stresses, and our own optimiser moves the atoms and the cell, with the stress corrected for the finite cutoff."}, "values": {"volume_Å3_per_atom": 12.68, "density_g_per_cm3": 3.87, "formation_energy_eV_per_atom": -2.486, "band_gap_eV": 5.12, "least_direct_gap_eV": 5.14, "magnetic_order": "none"}, "structure": {"cell": {"a": 5.933, "b": 5.092, "c": 8.397}, "sites": [["Sr", "4c", 0.2431, 0.25, 0.0836], ["C", "4c", 0.0892, 0.25, 0.7416], ["O", "4c", 0.0988, 0.25, 0.589], ["O", "8d", 0.0898, 0.0317, 0.8186]], "relaxed_in": "SCAN", "starting_structure": "a measured one from the Crystallography Open Database", "before_relaxation": {"space_group": "Pnma", "cell": {"a": 6.02, "b": 5.093, "c": 8.376}, "sites": [["Sr", "4c", 0.2417, 0.25, 0.0841], ["C", "4c", 0.08, 0.25, 0.742], ["O", "4c", 0.095, 0.25, 0.587], ["O", "8d", 0.088, 0.031, 0.819]]}}, "measured": ["Measured at an unlisted temperature: a = 6.020 Å, b = 5.093 Å and c = 8.376 Å (Pannhorst and Löhn, Zeitschrift für Kristallographie 131, 455, 1970; COD 9008198). The relaxed volume is 1.2% smaller. In the measured cell, the relaxed fractional coordinates put every atom within 0.06 Å of its measured place."], "notes_on_the_results": {"notes": ["Relaxed SrCO₃: space group Pnma, 20 atoms in the primitive cell, 12.68 Å³ per atom, 3.87 g/cm³", "Neighbours: Sr has 9 O at 2.56 to 2.71 Å. C has 3 O (1 at 1.28 and 2 at 1.29 Å). O1 has 1 C at 1.28 Å and 3 Sr (1 at 2.56 and 2 at 2.71 Å). O2 has 1 C at 1.29 Å and 3 Sr (1 at 2.58, 1 at 2.63 and 1 at 2.65 Å). The shortest Sr–C distance is 3.01 Å.", "Formation energy: −2.486 eV per atom, from fcc Sr (space group Fm-3m, ferromagnetic in SCAN, unlike the real metal), graphite (space group P6_3/mmc) and O₂ molecules.", "Magnetism: no moments survive from a start with parallel spins.", "Band gap (SCAN): 5.12 eV, indirect, from the zone-boundary point k = (0.5, 0, 0) to Γ. The least direct gap is 5.14 eV, at Γ. Here k is in the reciprocal axes of the conventional cell."]}, "run_times": {"this_calculation": ["VASP, SCAN single point, 2 runs (20 atoms): 6.6 min (24 k-points, spin-polarised, light settings) and 12 min (90 k-points) on 4 vCPUs (AMD EPYC).", "The learned potential PET-OMat, finite-difference Hessian to precondition DFT's relaxation (20 atoms): 14 s on 4 vCPUs (Intel Xeon).", "VASP, SCAN relaxation (20 atoms, 24 k-points, 6 steps): 6.6 min on 16 vCPUs (Intel Xeon).", "VASP, SCAN single point with band energies (20 atoms, 36 k-points, bands at 86 k-points): 7.5 min on 16 vCPUs (AMD EPYC).", "Together these used 5.0 vCPU-hours."]}}